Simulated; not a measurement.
{"material": "WSe₂ on TiNBr", "family": "stacked monolayers of unlike semiconductors", "design": {"first": "TiNBr", "second": "WSe2"}, "what": "The band offsets of one monolayer on another. The barrier for an electron is the second sheet's conduction edge less the first's, and for a hole the first's valence edge less the second's. Where a sheet's two faces are of different elements, the one named last faces the other sheet. A polar sheet's free structure may be given either way up. No sheet's stability was tested. Structures are Cartesian, in Å.", "method": "Each free sheet is relaxed in r²SCAN+rVV10 within its structure type, after a rough relaxation in PBEsol. Its band edges against the vacuum are HSE06's, with r²SCAN's shift by spin–orbit coupling. A slightly strained common cell, relaxed in r²SCAN+rVV10, adds the dipole that joining makes. It stands for a twisted or incommensurate stack, on which the spacing and binding depend. The sheets' mixing of states and screening of each other are left out, as are excitons, and an alloy is one ordered cell. All is in VASP, without spin polarisation.", "check_against_measurements": {"summary": "No barrier for electrons was scored against a measurement in this family. Five between dichalcogenides of Mo, W or Pt were missed by 0.07 eV on average (Baranowski 2017, Li 2021, Catanzaro 2023, Zhao 2024, Zhang 2025). The one that was found for another sheet, from MoS₂ into BN, is converted from two measurements for holes that disagree (Xing 2020, Huberich 2026), and the calculation is 1.3 eV under their mean. The barrier for holes failed its check, mostly through doubtful measurements that it missed by up to 2.8 eV, as from WSe₂ into SnS₂ (Zribi 2019). It was 0.4 to 0.5 eV too small into BN from three dichalcogenides (Ulstrup 2019, Sushko 2020, Magorrian 2022), and 0.4 too large from MoSe₂ into PbI₂ (Xiao 2020). From WS₂ into GaS it is 0.97 eV, against 0.58 for stoichiometric GaS and 0.92 for a sulphur-poor film (Lu 2021). The least change below is a guess from those misses. No binding energy was checked.", "properties": {"barrier for electrons": {"bar": "unchecked", "least_change_taken_as_resolved": "0.6 eV"}}, "failed": {"barrier for holes": "an error in a change of 1.12 eV, against a bar of 0.35 and 1.07 for predicting no change, mostly through three doubtful measurements among nine"}}, "caution": "Some of these results are doubtful; see the notes after them.", "first": {"name": "TiNBr", "formula": "TiNBr", "structure_type": "rectangular, like FeOCl", "edges_against_the_facing_vacuum_eV": {"r2SCAN": {"valence": -6.545, "conduction": -5.611}, "HSE06": {"valence": -6.939, "conduction": -5.342}, "HSE06_with_spin_orbit_shift": {"valence": -6.931, "conduction": -5.334}}, "edges_in_this_cell's_zone": ["Γ", "Γ"], "gap_eV": 1.597, "least_direct_gap_eV": 1.597, "vacuum_rise_from_far_to_facing_side_eV": -0.0, "before_relaxing": {"symbols": ["Ti", "Ti", "N", "Br", "N", "Br"], "cell": [[3.349, 0.0, 0.0], [0.0, 3.927, 0.0], [0.0, 0.0, 19.49912]], "positions": [[0.0, 0.0, 10.41612], [1.6745, 1.9635, 9.083], [0.0, 1.9635, 10.16616], [1.6745, 0.0, 12.49912], [1.6745, 0.0, 9.33296], [0.0, 1.9635, 7.0]]}, "relaxed": {"symbols": ["Ti", "Ti", "N", "Br", "N", "Br"], "cell": [[3.354744, 0.0, 0.0], [0.0, 3.920715, 0.0], [0.0, 0.0, 19.479949]], "positions": [[0.0, 0.0, 10.496397], [1.677372, 1.960358, 8.983553], [0.0, 1.960358, 10.085304], [1.677372, 0.0, 12.479949], [1.677372, 0.0, 9.394645], [0.0, 1.960358, 7.0]]}}, "second": {"name": "WSe2", "formula": "WSe2", "structure_type": "trigonal prisms, like MoS₂", "edges_against_the_facing_vacuum_eV": {"r2SCAN": {"valence": -5.308, "conduction": -3.622}, "HSE06": {"valence": -5.493, "conduction": -3.472}, "HSE06_with_spin_orbit_shift": {"valence": -5.248, "conduction": -3.527}}, "edges_in_this_cell's_zone": ["K", "K"], "gap_eV": 1.72, "least_direct_gap_eV": 1.72, "vacuum_rise_from_far_to_facing_side_eV": -0.0, "before_relaxing": {"symbols": ["Se", "W", "Se"], "cell": [[3.3667, 0.0, 0.0], [-1.68335, 2.915648, 0.0], [0.0, 0.0, 17.362545]], "positions": [[-0.0, 1.943765, 7.0], [0.0, 0.0, 8.681272], [-0.0, 1.943765, 10.362545]]}, "relaxed": {"symbols": ["Se", "W", "Se"], "cell": [[3.304491, 0.0, 0.0], [-1.652245, 2.861773, 0.0], [0.0, 0.0, 17.333978]], "positions": [[-0.0, 1.907849, 7.0], [-0.0, 0.0, 8.666989], [-0.0, 1.907849, 10.333978]]}}, "alignment": "type III, with the conduction edge of TiNBr 0.04 eV below the valence edge of WSe₂", "barriers_from_first_into_second_eV": {"electron": 1.758, "hole": -1.635}, "stack": {"principal_strains": [[-0.0075, -0.0133], [0.0139, 0.0076]], "spacing_A": 3.523, "rigid_binding_meV_per_A2": 13.51, "rise_of_second_sheet_by_the_dipole_eV": -0.049, "before_relaxing": {"symbols": ["Ti", "Ti", "N", "Br", "N", "Br", "Ti", "Ti", "N", "Br", "N", "Br", "Ti", "Ti", "N", "Br", "N", "Br", "Ti", "Ti", "N", "Br", "N", "Br", "Ti", "Ti", "N", "Br", "N", "Br", "Ti", "Ti", "N", "Br", "N", "Br", "Se", "W", "Se", "Se", "W", "Se", "Se", "W", "Se", "Se", "W", "Se", "Se", "W", "Se", "Se", "W", "Se", "Se", "W", "Se", "Se", "W", "Se"], "cell": [[6.659425, 0.0, 0.0], [3.329712, 11.605687, 0.0], [0.0, 0.0, 26.125927]], "positions": [[6.659424, 7.737125, 10.496397], [4.994568, 5.802843, 8.983553], [6.659424, 5.802843, 10.085304], [4.994568, 7.737125, 12.479949], [4.994568, 7.737125, 9.394645], [6.659424, 5.802843, 7.0], [6.659424, 3.868562, 10.496397], [4.994568, 1.934281, 8.983553], [6.659425, 1.934281, 10.085304], [4.994568, 3.868562, 12.479949], [4.994568, 3.868562, 9.394645], [6.659425, 1.934281, 7.0], [3.329712, 7.737125, 10.496397], [1.664856, 5.802843, 8.983553], [3.329712, 5.802843, 10.085304], [8.32428, 7.737125, 12.479949], [8.32428, 7.737125, 9.394645], [3.329712, 5.802843, 7.0], [3.329712, 3.868562, 10.496397], [1.664856, 1.934281, 8.983553], [3.329712, 1.934281, 10.085304], [1.664856, 3.868562, 12.479949], [1.664856, 3.868562, 9.394645], [3.329712, 1.934281, 7.0], [3.329712, 0.0, 10.496397], [4.994568, 9.671406, 8.983553], [6.659424, 9.671406, 10.085304], [1.664856, 0.0, 12.479949], [1.664856, 0.0, 9.394645], [6.659424, 9.671406, 7.0], [0.0, 0.0, 10.496397], [8.32428, 9.671406, 8.983553], [3.329712, 9.671406, 10.085304], [4.994569, 0.0, 12.479949], [4.994569, 0.0, 9.394645], [3.329712, 9.671406, 7.0], [6.969424, 7.907124, 19.125927], [8.63428, 8.874266, 17.458938], [6.969424, 7.907124, 15.791949], [5.304568, 5.005703, 19.125927], [6.969424, 5.972844, 17.458938], [5.304568, 5.005703, 15.791949], [3.639712, 2.104281, 19.125927], [5.304568, 3.071422, 17.458938], [3.639712, 2.104281, 15.791949], [5.304568, 10.808546, 19.125927], [3.639712, 0.17, 17.458938], [5.304568, 10.808546, 15.791949], [3.639712, 7.907124, 19.125927], [5.304568, 8.874266, 17.458938], [3.639712, 7.907124, 15.791949], [1.974856, 5.005703, 19.125927], [3.639712, 5.972844, 17.458938], [1.974856, 5.005703, 15.791949], [6.969424, 2.104281, 19.125927], [1.974856, 3.071422, 17.458938], [6.969424, 2.104281, 15.791949], [8.63428, 10.808546, 19.125927], [0.31, 0.17, 17.458938], [8.63428, 10.808546, 15.791949]]}, "relaxed": {"symbols": ["Ti", "Ti", "N", "Br", "N", "Br", "Ti", "Ti", "N", "Br", "N", "Br", "Ti", "Ti", "N", "Br", "N", "Br", "Ti", "Ti", "N", "Br", "N", "Br", "Ti", "Ti", "N", "Br", "N", "Br", "Ti", "Ti", "N", "Br", "N", "Br", "Se", "W", "Se", "Se", "W", "Se", "Se", "W", "Se", "Se", "W", "Se", "Se", "W", "Se", "Se", "W", "Se", "Se", "W", "Se", "Se", "W", "Se"], "cell": [[6.659425, 0.0, 0.0], [3.329712, 11.605687, 0.0], [0.0, 0.0, 26.351538]], "positions": [[6.65916, 7.73652, 10.53211], [4.994596, 5.803008, 8.983585], [6.65957, 5.802976, 10.102329], [4.998861, 7.737659, 12.52103], [4.995003, 7.73699, 9.414392], [6.659476, 5.802921, 7.0], [6.659315, 3.86884, 10.531013], [4.994575, 1.934603, 8.983454], [6.6592, 1.935116, 10.101978], [4.993371, 3.862028, 12.517306], [4.99452, 3.868904, 9.413852], [6.659526, 1.934464, 7.000599], [3.329438, 7.736518, 10.532122], [1.664907, 5.803004, 8.983579], [3.329866, 5.802977, 10.102357], [8.328574, 7.737659, 12.521027], [8.324708, 7.736995, 9.414359], [3.329767, 5.802922, 7.000006], [3.329591, 3.868841, 10.531022], [1.664872, 1.934607, 8.983458], [3.329485, 1.935109, 10.101954], [1.663657, 3.862028, 12.517307], [1.6648, 3.868898, 9.413868], [3.329809, 1.934464, 7.000598], [3.330184, 0.00067, 10.528301], [4.994559, 9.671188, 8.984064], [6.659605, 9.67082, 10.103289], [1.661249, 0.007185, 12.512136], [1.664426, 3.8e-05, 9.411961], [6.659375, 9.671316, 7.000815], [0.000473, 0.000665, 10.528306], [8.324296, 9.671193, 8.984062], [3.32989, 9.670821, 10.103285], [4.990959, 0.007185, 12.512137], [4.994134, 3.7e-05, 9.411983], [3.329658, 9.671316, 7.000817], [6.969222, 7.906417, 19.351538], [8.633531, 8.873579, 17.697935], [6.966424, 7.906376, 16.042071], [5.304476, 5.003796, 19.348246], [6.97005, 5.975169, 17.696546], [5.306441, 5.009133, 16.041344], [3.6397, 2.104465, 19.34611], [5.304333, 3.072238, 17.691021], [3.638506, 2.103388, 16.032141], [5.304602, 10.808918, 19.348513], [3.640724, 0.172049, 17.693359], [5.306736, 10.80172, 16.044232], [3.63951, 7.906417, 19.351538], [5.303819, 8.873579, 17.697935], [3.636711, 7.906376, 16.042071], [1.974764, 5.003796, 19.348245], [3.640337, 5.975169, 17.696548], [1.976729, 5.009132, 16.041344], [6.969414, 2.104465, 19.34611], [1.974622, 3.072239, 17.69102], [6.968219, 2.103388, 16.032141], [8.634314, 10.808917, 19.348513], [0.311011, 0.172049, 17.69336], [8.636448, 10.80172, 16.044231]]}}, "notes_on_the_results": {"warnings": ["Whatever its alignment is said to be, the junction has next to no gap, by HSE06's or r²SCAN's edges or at the k-points of the strained stack. Electrons can then cross between the sheets, which the stack's coarse k-mesh counts badly, so the dipole, the barriers and the type of alignment are unreliable."]}, "run_times": ["r²SCAN+rVV10 relaxation of a free sheet in VASP, on 10×8 k-points (6 atoms): 735 s on 16 vCPUs (AMD EPYC).", "r²SCAN and HSE06 bands of a free sheet in VASP, on 14×12 k-points (6 atoms): 1,091 s on 16 vCPUs (Intel Xeon).", "r²SCAN bands of a free sheet with spin–orbit coupling in VASP, on 28×24 k-points (6 atoms): 1,035 s on 16 vCPUs (AMD EPYC).", "r²SCAN+rVV10 relaxation of a free sheet in VASP, on 10×10 k-points (3 atoms): 314 s on 16 vCPUs (Intel Xeon).", "r²SCAN and HSE06 bands of a free sheet in VASP, on 18×18 k-points (3 atoms): 209 s on 16 vCPUs (Intel Xeon).", "r²SCAN bands of a free sheet with spin–orbit coupling in VASP, on 36×36 k-points (3 atoms): 575 s on 16 vCPUs (AMD EPYC).", "r²SCAN+rVV10 search for the stack's spacing in VASP, on 4×2 k-points (60 atoms): 2,774 s on 16 vCPUs (AMD EPYC).", "r²SCAN+rVV10 relaxation of the stack in VASP, on 4×2 k-points (60 atoms): 2,502 s on 16 vCPUs (AMD EPYC).", "r²SCAN+rVV10 energy and dipole of the stack in VASP, on 4×2 k-points (60 atoms): 845 s on 16 vCPUs (AMD EPYC).", "r²SCAN+rVV10 energy and dipole of the stack's lower sheet in VASP, on 4×2 k-points (36 atoms): 682 s on 16 vCPUs (Intel Xeon).", "r²SCAN+rVV10 energy and dipole of the stack's upper sheet in VASP, on 4×2 k-points (24 atoms): 684 s on 16 vCPUs (AMD EPYC)."]}